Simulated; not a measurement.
{"formula": "CuZn2GaSe4", "space_group": "I-42m", "property": "point defect", "of": {"defect": "Ga vacancy"}, "method": {"name": "r²SCAN supercell at one k-point, searched from several starting structures in PBEsol, corrected for its size, and set against HSE06's band edges", "program": "VASP 6.6.1, with our DFT code for the band edges and the permittivity, and pydefect 0.10.1 for the correction", "known_error": "This sort of defect wasn't checked systematically, but donors' levels deeper than 0.1 eV were 0.4 eV from measured ones on average, and anion vacancies' 0.6 eV; formation energies were 0.5 eV off for Schottky and Frenkel pairs, nearly all in halides, and a like calculation of neutral oxygen vacancies was 0.8 eV off."}, "notes": ["Charges from +3 to −3 were calculated, in a supercell of 48 atoms whose images lie 10.5 Å apart. There, at one mean-value k-point, away from Γ, VASP relaxed 32 defect structures with PBEsol, and then, with r²SCAN, the best at each charge that the defect held. A relaxation stops, often at its first step in the second functional, once it is predicted to gain under 4 meV more in the first or 8 meV in the second, and that gain is counted. One that runs out of steps may have up to 50 meV left. The size correction (after Kumagai and Oba) uses a static permittivity of 10.3 to 10.5 by axis.", "At a charge of −1 or above, the vacancy's holes can bond the anions around it in many ways. So further starting structures brought those anions together, or moved one towards the empty site. The most promising new structures, if any, were also relaxed in r²SCAN, and count where it finds them clearly lower. A still lower one isn't ruled out.", "The remaining notes are on the crystal's structure and ground state.", "r²SCAN puts Cu's and Ag's filled d levels too high, so such a compound's gap is typically 0.6 to 1.1 eV too narrow, and can close."], "caution": "Some of these results are doubtful; see the notes after them.", "structure": {"cell": {"a": 5.641, "c": 11.197}, "sites": [["Cu", "2a", 0, 0, 0], ["Zn", "4d", 0, 0.5, 0.25], ["Ga", "2b", 0, 0, 0.5], ["Se", "8i", 0.2492, 0.2492, 0.1226]], "relaxed_in": "r²SCAN", "starting_structure": "a calculated one from the Materials Project"}, "values": {"host_band_gap_eV": 1.8, "stable_charges": [2, 0, -1, -2, -3], "further_charges_may_be_stable": true, "transition_levels": [{"charges": "+2/0", "above_valence_band_eV": null, "below_conduction_band_eV": null}, {"charges": "0/-1", "above_valence_band_eV": null, "below_conduction_band_eV": null}, {"charges": "-1/-2", "above_valence_band_eV": null, "below_conduction_band_eV": null}, {"charges": "-2/-3", "above_valence_band_eV": null, "below_conduction_band_eV": null}], "formation_energy_with_fermi_level_at_valence_band_top_eV": {"+3": 2.55, "+2": 2.31, "+1": 2.57, "0": null, "-1": 3.04, "-2": null, "-3": 4.87}, "formation_energy_with_fermi_level_in_mid_gap_eV": null, "growth_for_these_energies": {"favours_the_defect": "most", "chemical_potentials_from_elements_at_0_K_eV": {"Ga": -1.76}, "in_equilibrium_with": ["solid ZnSe from the Materials Project", "solid CuGaSe₂ from the Materials Project", "solid Cu₂GaSe₃ from OQMD", "solid ZnGa₂Se₄ from the Materials Project"]}, "opposite_growth": {"chemical_potentials_from_elements_at_0_K_eV": {"Ga": -0.51}, "in_equilibrium_with": ["elemental Cu", "solid ZnSe from the Materials Project", "solid CuGaSe₂ from the Materials Project", "solid ZnGa₂Se₄ from the Materials Project"], "adds_to_formation_energy_eV": 1.25}, "unpaired_electrons": {"+2": 1, "0": 1, "-1": 0, "-2": 1, "-3": 0}}, "ground_state": {"method": "r²SCAN", "program": "our DFT code", "energy_above_hull_meV_per_atom": 4, "magnetic_order": "none"}, "notes_on_the_results": {"notes": ["Aligned by the mean electrostatic potential, HSE06's valence-band top lies 0.55 eV below r²SCAN's, and its conduction-band bottom 0.22 eV above r²SCAN's, whose gap is 1.04 eV with the supercell's settings. Unless it is said below, a deep level stays put while those edges move, so its depth changes by that edge's shift.", "At a charge of 0 and −2 the hole has a wide orbital made of the band's own states, so that hole's energy is counted from the valence-band top, and moves with it from r²SCAN to HSE06. It isn't clear whether one of its orbitals shifts with a band edge from r²SCAN to HSE06, which leaves its formation energy, its level (−1/−2) and its level (−2/−3) unsettled.", "At a charge of −3, its 4 nearest Se (at first 2.43 Å away) move about 0.1 Å inwards. At a charge of −2, with one unpaired electron and 57% of the atoms' spin on two Cu and two Se, its 4 nearest Se (at first 2.43 Å away) move about 0.1 Å inwards. At a charge of −1, its 4 nearest Se (at first 2.43 Å away) move by 0.1 to 0.6 Å inwards, and two Se have formed a bond of 2.46 Å. At a charge of 0, with one unpaired electron and 69% of the atoms' spin on two Cu and two Se, its 4 nearest Se (at first 2.43 Å away) move by up to 0.5 Å inwards, and two Se have formed a bond of 2.46 Å. At a charge of +2, with one unpaired electron and 78% of the atoms' spin on four Se and one Cu, one Se atom nearby moves 2.6 Å, into the empty site, and then has 3 Se at 2.53 to 2.56 Å.", "These energies put the crystal 4 meV per atom above its competing phases of other formulas, which is within the functional's error, so it is taken as level with them, which narrows the chemical potentials' range or fixes them.", "At a charge of −1 the defect can capture an electron from the conduction-band bottom, which frees 0.92 eV. Its luminescence isn't settled, since its level (−1/−2) turns on whether one of its orbitals moves with a band edge, which is in doubt, so these numbers are only for information. The atoms then move, by 12.7 amu^½ Å in mass-weighted distance, and give 1.95 eV to phonons, which is more than that, so it gives off no light. Of that relaxation, 0.04 eV is the correction for the cell's size, mostly for the ions' polarisation beyond it. The motion and its forces are only those within the cell. By the forces that set off that motion, the phonons' mean energy is 15 meV, and so the Huang–Rhys factor is 130. The two states' parabolas cross 0.14 eV up, which is the classical barrier to capture without light. Any error in HSE06's gap passes into these energies.", "These further numbers aren't settled. At a charge of −2 the search for a trapped hole found one that is bound by 1.29 eV, but only 20% of it lies on its leading atom. The distortion that traps the hole costs 0.11 eV, so that its light would peak at 0.40 eV.", "With the Fermi level at the conduction-band bottom, Zn on Ga's site and a distant vacancy of Zn together cost 1.5 eV less, so there this vacancy may turn into such a pair.", "These numbers aren't settled, and are only for information. With the Fermi level at the valence-band top, the formation energy came out at 2.66 eV at a charge of 0 and 3.92 eV at −2. Counted from the valence-band top, the runs put the level (+2/0) at 0.17 eV, the level (0/−1) at 0.38 eV, the level (−1/−2) at 0.88 eV and the level (−2/−3) at 0.95 eV. In mid-gap the formation energy came out at 2.12 eV.", "With the Fermi level less than 0.18 eV below the conduction-band bottom its energy is below zero, so it would form until it had pushed the Fermi level back.", "The size correction reaches 2.2 eV, so the energy at a charge of −3 is less sure. At a charge of +2 it has in effect become Se on Ga's site beside a vacancy of Se. No barrier to that change was calculated, so a plain vacancy may persist, with other levels. Only the nearest neighbours are listed, so longer bonds may be left out."]}, "run_times": {"this_property": ["Our DFT code, r²SCAN single point (8 atoms, 75 k-points): 8 s on 4 vCPUs (Intel Xeon 6975P-C).", "Our DFT code, HSE06 single point (8 atoms, 75 k-points): 33 s on 16 vCPUs (AMD EPYC).", "Our DFT code, r²SCAN single point with band energies (8 atoms, 5×5×5 k-mesh, bands at 4 k-points): 11 s on 4 vCPUs (AMD EPYC).", "Our DFT code, r²SCAN DFPT Γ-point phonons, permittivity and Born charges with their ground state (8 atoms, 147 k-points, 8×8×8 k-mesh for the density and further k-points of its own for the field's response): 67 s on 16 vCPUs (AMD EPYC).", "pydefect, finite-size charge corrections, 44 runs: 2 to 4 s each on 4 vCPUs, summing to 1.7 min.", "Its runs, timed or not, include those on the perfect crystal, and any on an element, but not those behind its hull of competing phases."]}}